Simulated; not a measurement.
{"formula": "ZnS", "space_group": "P3m1", "property": "point defect", "of": {"defect": "Cl on S's site", "site": ["S", "1a", 0, 0, 0.3442]}, "method": {"name": "HSE06 supercell at one k-point, with the atoms held where r²SCAN left them after a search in PBEsol, and corrected for its size", "program": "VASP 6.6.1, with our DFT code for the band gap and the permittivities, and pydefect 0.10.1 for the correction"}, "notes": ["Only the nearest neighbours are listed, so longer bonds may be left out.", "The remaining notes are on the crystal's structure and ground state.", "The gap in r²SCAN is typically 20 to 30% too narrow, by our tests."], "caution": "Some of these results are doubtful; see the notes after them.", "values": {"host_band_gap_eV": 3.38, "stable_charges": [1, 0], "transition_levels": [{"charges": "+1/0", "above_valence_band_eV": 3.35, "below_conduction_band_eV": 0.04, "kind": "shallow donor"}]}, "measured": ["Measured on ZnS (phase not stated): defect level below the conduction band 100 meV (for Cl, donor, anion site).", "Measured on ZnS (phase not stated): defect level below the conduction band 0.1 eV (for Cl, donor, Cl on S site).", "Measured on ZnS (phase not stated): defect level below the conduction band 0.1 eV (for Cl, donor, anion site).", "Measured on ZnS (phase not stated): defect level below the conduction band 100 meV, or 0.1 eV (for Cl, donor, anion site)."], "structure": {"cell": {"a": 3.81, "c": 24.91}, "sites": [["Zn", "1a", 0, 0, 0], ["Zn", "1a", 0, 0, 0.2504], ["Zn", "1a", 0, 0, 0.6253], ["Zn", "1b", "1/3", "2/3", 0.1251], ["Zn", "1b", "1/3", "2/3", 0.3755], ["Zn", "1b", "1/3", "2/3", 0.7502], ["Zn", "1c", "2/3", "1/3", 0.5004], ["Zn", "1c", "2/3", "1/3", 0.8751], ["S", "1a", 0, 0, 0.0937], ["S", "1a", 0, 0, 0.3442], ["S", "1a", 0, 0, 0.719], ["S", "1b", "1/3", "2/3", 0.2189], ["S", "1b", "1/3", "2/3", 0.4691], ["S", "1b", "1/3", "2/3", 0.8439], ["S", "1c", "2/3", "1/3", 0.594], ["S", "1c", "2/3", "1/3", 0.9688]], "relaxed_in": "r²SCAN", "starting_structure": "a calculated one from the Materials Project"}, "ground_state": {"method": "r²SCAN", "program": "our DFT code", "energy_above_hull_meV_per_atom": 0, "magnetic_order": "none"}, "notes_on_the_results": {"notes": ["Charges from +1 to −1 were calculated, in a supercell of 112 atoms whose images lie 10.1 Å apart. There, at one mean-value k-point, away from Γ, VASP relaxed 13 defect structures with PBEsol, and then, with r²SCAN, the best at each charge that the defect held. A relaxation stops, often at its first step in the second functional, once it is predicted to gain under 4 meV more in the first or 8 meV in the second, and that gain is counted. One that runs out of steps may have up to 50 meV left. The size correction (after Kumagai and Oba) uses a static permittivity of 8.5 to 8.6 by axis. Of three sites it is on the one that is lowest at a charge of +1, by 0.02 and 0.02 eV in PBEsol. Its other charges were started only there, and on another site its levels may differ. Of the eight sites that S has, only three were calculated.", "VASP then ran HSE06 on three of the defect's structures and on the perfect cell, with the atoms held. Those are the states that were stable in r²SCAN or might become so, and the hybrid hasn't tested any other charge. The valence-band top is the perfect cell's highest level, moved by r²SCAN's step from its k-point to the true top, and the gap of 3.4 eV is HSE06's by our DFT code.", "As the Fermi level rises through the gap, the defect's charge goes from +1 to 0. (+1/0) is shallow: no deeper state of its electron was found, and a hydrogen-like model with a calculated band mass of 0.2 free-electron masses binds it by roughly 0.039 eV. No negative state was found to be stable in the gap (though the crossing (+1/−1) lies only 0.06 eV inside the conduction band).", "Counting from the valence-band top, the study from r²SCAN's energies, in the same gap, has (+1/0) shallow, about 0.039 eV from the conduction-band bottom by a hydrogen-like model; (0/−1) at 3.37 eV.", "At a charge of +1, it has 4 Zn at 2.55 to 2.59 Å, where S had 4 Zn at 2.33 Å.", "At a charge of −1 the extra electrons spread widely from each of the search's usual starting structures that settled in PBEsol, whose conduction band lies too low. So four distorted starting structures were relaxed again at a k-point where that band lies 0.62 eV higher. The lowest structure that kept those electrons localised was relaxed in r²SCAN at the usual k-point, and kept them there too.", "A shallow level's depth isn't the hybrid's own, since the model takes its mass and permittivity from the study in r²SCAN. HSE06 often makes so wide a gap too narrow, by a few tenths of an eV or, in the widest, by over 2 eV, so levels may lie further from one edge or both than is given, and one just inside the true gap may be missed.", "Another form of this crystal is 1 meV per atom lower, so this one may be unstable to a distortion that this supercell can't hold."], "on_the_method": {"known_error": "Twenty donors' levels were 0.13 eV from measured ones on average, but the eight deeper than 0.1 eV were 0.3 off and the worst 1.2."}}, "run_times": {"this_property": ["Our DFT code, r²SCAN single point (16 atoms, 36 k-points): 10 s on 4 vCPUs (AMD EPYC).", "Our DFT code, HSE06 single point (16 atoms, 36 k-points): 42 s on 16 vCPUs (AMD EPYC).", "Our DFT code, r²SCAN single point with band energies (16 atoms, 144 k-points, bands at 4 k-points): 22 s on 4 vCPUs (AMD EPYC).", "Our DFT code, r²SCAN DFPT Γ-point phonons, permittivity and Born charges with their ground state (16 atoms, 98 k-points, further k-points of its own for the field's response): 89 s on 16 vCPUs (AMD EPYC).", "pydefect, finite-size charge corrections, 19 runs: 2 to 8 s each on 4 vCPUs, summing to 59 s.", "Its runs, timed or not, include those on the perfect crystal, and the semilocal search for the defect's structures."]}}